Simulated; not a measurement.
{"formula": "HfBe13", "space_group": "Fm-3c", "property": "orbital make-up of the electronic states", "method": {"name": "r²SCAN, with Löwdin's projections of the states", "program": "our DFT code", "known_error": "In our tests on 61 crystals, our DFT code and VASP agreed within 0.05 eV on a centre and 1 point on a share nine times in ten, but another choice of orbitals often changes a share by 10 to 60% of itself, and typically moves a centre by 0.1 eV, or by 0.3 for an early metal's d and 0.7 for a metal's p."}, "notes": ["Our DFT code projects the states on free atoms' orbitals, made orthogonal by Löwdin's method, and our own script averages over energy, so counts and shares are approximate.", "A shell's centre is the mean energy of the middle 80% of its filled states, over all its element's atoms, and its marks are the means around their 10% and 90% points. Its count includes its share of the bonds, so a formally empty shell has one too.", "Energies are from the Fermi level, and states are counted down to −17 eV. A shell may have gaps between its marks, so its centre is a mean and needn't be a level. Weight in a distant band can pull a mark far out, and the centre too.", "Densities of states are of both spins, and are converged to about 5%, except beside narrow peaks and in dips. Those at the Fermi level are averaged over about 0.1 eV, so beside a steep edge they take in its tail.", "These states are calculated without spin–orbit coupling, which would split Hf 5d."], "caution": "Some of these results are doubtful; see the notes after them.", "structure": {"cell": {"a": 9.95}, "sites": [["Hf", "8a", 0.25, 0.25, 0.25], ["Be", "8b", 0, 0, 0], ["Be", "96i", 0, 0.1158, 0.1776]], "relaxed_in": "r²SCAN", "starting_structure": "a calculated one from the Materials Project"}, "values": {"filled_shells": {"Hf 5d": {"electrons_per_atom": 2.8, "centre_eV": -2.43, "lower_mark_eV": -5.7, "upper_mark_eV": -0.4}}, "states_at_the_fermi_level_per_eV_per_atom": 0.18, "mean_states_per_eV_per_atom_in_ranges_from_the_fermi_level": {"−1.5 to 0 eV": 0.14, "−0.3 to 0 eV": 0.19, "0 to 0.3 eV": 0.14, "0 to 1.5 eV": 0.11}, "shares_at_the_fermi_level_percent": {"Hf 5d": 30, "the rest": 70}, "states_at_the_fermi_level_per_eV_per_atom_of_its_element": {"Hf 5d": 0.77}}, "ground_state": {"method": "r²SCAN", "program": "our DFT code", "energy_above_hull_meV_per_atom": 0, "magnetic_order": "none"}, "notes_on_the_results": {"notes": ["Within 1.5 eV of the Fermi level the density of states, per eV and atom and averaged over about 0.1 eV, is highest (0.23) at −0.60 eV. It stays above half of that from −0.78 to +0.23 eV. Within 1.5 eV of the Fermi level it is lowest (0.054) at +1.25 eV.", "The rest of the states lies in shells that aren't named, such as most elements' outer s, or in no orbital, as between the atoms. At the Fermi level it is so large that the named shells are a poor description. Most metals' empty p shells aren't projected on, so their neighbours' counts and shares take in part of that weight."]}, "run_times": {"this_property": ["Our DFT code, r²SCAN single point with density of states (28 atoms, 6×6×6 k-mesh, 12×12×12 k-mesh for the density of states): 14 s on 16 vCPUs (AMD EPYC)."]}}